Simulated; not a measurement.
{"formula": "C8H6CdCl2N4", "space_group": "Cmcm", "property": "dielectric response", "method": {"name": "r²SCAN perturbation theory for the field, and r²SCAN+rVV10 finite displacements for the vibrations, at 0 K", "program": "dft"}, "notes": ["Harmonic stretches of bonds to H lie several per cent above the real ones.", "Any group that turns in the real crystal, and would add to the static permittivity, is held here in one orientation.", "The indices and the reflectance, at normal incidence, hold well below the gap and above the vibrations, and the polarisability is by Clausius and Mossotti's relation. A single permittivity is a mean over directions, and the single index and the reflectance follow from the mean electronic permittivity. The principal indices are listed lowest first, and the birefringence is their spread.", "Tensors have x along a and y in the plane of a and b, and a Born tensor is that of the atom at its site's listed position, with a row for each direction of the field. An element's sites are numbered in the structure's order.", "The listed frequencies are harmonic, at Γ and transverse, with each degenerate set given once, and a negative one is imaginary. Stability away from Γ wasn't calculated.", "The remaining notes are on the crystal's structure and ground state.", "The gap in r²SCAN+rVV10 is typically 20 to 30% too narrow, by our tests."], "caution": "Some of these results are doubtful; see the notes after them.", "structure": {"cell": {"a": 11.688, "b": 11.552, "c": 7.421}, "sites": [["Cd", "4c", 0, 0.0103, 0.25], ["C", "8g", 0.063, 0.4893, 0.25], ["C", "8g", 0.1269, 0.3881, 0.25], ["C", "8g", 0.1262, 0.5929, 0.25], ["C", "8g", 0.2452, 0.3984, 0.25], ["N", "8g", 0.2015, 0, 0.25], ["N", "8g", 0.2394, 0.5982, 0.25], ["H", "8g", 0.0844, 0.6766, 0.25], ["H", "8g", 0.0894, 0.3025, 0.25], ["H", "8g", 0.2003, 0.8229, 0.25], ["Cl", "8f", 0, 0.161, 0.5091]], "relaxed_in": "r²SCAN+rVV10", "starting_structure": "a measured one from the Crystallography Open Database"}, "values": {"static_permittivity": 4.7, "electronic_permittivity": 3.17, "ionic_permittivity": 1.53, "refractive_index": 1.78, "principal_refractive_indices": [1.578, 1.795, 1.951], "birefringence": 0.374, "reflectance_below_the_gap": 0.079, "electronic_polarisability_Å3_per_formula_unit": 25.1, "static_permittivity_tensor": [[5.52, 0, 0], [0, 4.15, 0], [0, 0, 4.42]], "electronic_permittivity_tensor": [[3.81, 0, 0], [0, 3.22, 0], [0, 0, 2.49]], "born_charges_e": [{"site": "Cd", "mean": 2.61, "tensor": [[3.0, 0, 0], [0, 2.21, 0], [0, 0, 2.62]]}, {"site": "C1", "mean": 0.14, "tensor": [[0.5, 0.15, 0], [-0.01, -0.15, 0], [0, 0, 0.06]]}, {"site": "C2", "mean": -0.13, "tensor": [[-0.42, 0.04, 0], [0.31, 0.09, 0], [0, 0, -0.06]]}, {"site": "C3", "mean": 0.04, "tensor": [[-0.32, -0.09, 0], [-0.19, 0.34, 0], [0, 0, 0.1]]}, {"site": "C4", "mean": 0.19, "tensor": [[0.34, -0.13, 0], [-0.42, 0.07, 0], [0, 0, 0.15]]}, {"site": "N1", "mean": -0.49, "tensor": [[-0.92, -0.2, 0], [0.15, -0.2, 0], [0, 0, -0.36]]}, {"site": "N2", "mean": -0.31, "tensor": [[-0.12, -0.29, 0], [0.34, -0.46, 0], [0, 0, -0.33]]}, {"site": "H1", "mean": 0.17, "tensor": [[0.1, 0.03, 0], [-0.01, 0.2, 0], [0, 0, 0.21]]}, {"site": "H2", "mean": 0.21, "tensor": [[0.13, -0.02, 0], [0.02, 0.27, 0], [0, 0, 0.23]]}, {"site": "H3", "mean": 0.16, "tensor": [[0.13, -0.01, 0], [-0.05, 0.19, 0], [0, 0, 0.16]]}, {"site": "Cl", "mean": -1.28, "tensor": [[-0.91, 0, 0], [0, -1.46, -0.03], [0, -0.01, -1.48]]}], "infrared_active_frequencies_cm-1": [58, 73, 103, 113, 131, 141, 157, 175, 187, 202, 220, 228, 365, 381, 416, 429, 654, 682, 689, 772, 814, 841, 935, 1001, 1022, 1057, 1071, 1071, 1097, 1132, 1156, 1231, 1251, 1313, 1317, 1347, 1366, 1412, 1480, 1517, 1560, 1589, 1615, 1618, 3173, 3191, 3198, 3210, 3231, 3231], "permittivity_that_each_adds": [0.03, 0.0, 0.02, 0.47, 0.0, 0.3, 0.04, 0.08, 0.23, 0.22, 0.01, 0.04, 0.0, 0.01, 0.02, 0.0, 0.0, 0.01, 0.0, 0.0, 0.0, 0.01, 0.0, 0.0, 0.0, 0.0, 0.0, 0.0, 0.0, 0.0, 0.0, 0.0, 0.0, 0.0, 0.0, 0.0, 0.0, 0.0, 0.0, 0.0, 0.0, 0.0, 0.0, 0.0, 0.0, 0.0, 0.0, 0.0, 0.0, 0.0], "other_optical_frequencies_cm-1": [-46, -37, 35, 48, 62, 63, 77, 81, 85, 87, 95, 109, 119, 138, 139, 167, 173, 198, 214, 223, 231, 239, 254, 350, 350, 369, 379, 426, 429, 571, 575, 653, 683, 686, 756, 758, 773, 816, 850, 878, 880, 923, 926, 932, 991, 991, 995, 1020, 1057, 1070, 1074, 1096, 1134, 1156, 1236, 1247, 1313, 1317, 1348, 1366, 1413, 1480, 1517, 1559, 1589, 1614, 1619, 3173, 3191, 3199, 3210, 3231, 3231], "highest_polar_longitudinal_frequency_cm-1": 3231}, "ground_state": {"method": "r²SCAN+rVV10", "program": "dft", "energy_above_hull_meV_per_atom": 308, "magnetic_order": "none"}, "notes_on_the_results": {"notes": ["Light that passes straight through the layers has indices of 1.578 and 1.951, which differ by 0.374.", "For a field straight across the layers the static permittivity is 4.15. Of the 1.53 that the ions add to the mean permittivity, 0.47 comes from the vibration at 113 cm⁻¹ (kinetic energy 65% Cl and 23% Cd), 0.30 from that at 141 cm⁻¹ (49% N and 36% C) and 0.23 from that at 187 cm⁻¹ (75% Cl and 17% Cd).", "The lowest optical vibration's kinetic energy is 55% C, 26% N and 18% H, and the highest one's 92% H.", "The lowest frequency is too near zero to tell whether the crystal would distort, since for such a vibration a real one under 60 cm⁻¹ can't be told from an imaginary one.", "By site, the lowest vibration's kinetic energy is 26% N2, 25% C3, 17% C2 and 13% C4.", "The structure's symmetry forbids piezoelectricity."], "on_the_method": {"known_error": "In our tests against measurements, in r²SCAN, electronic permittivities of main-group and closed-shell compounds were typically 4% too high (65 crystals), and static ones under 20 were 4% off (85, mostly measured at room temperature), but no tested crystal was molecular or hydrogen-bonded."}}, "run_times": {"this_property": ["r²SCAN+rVV10 finite-difference Γ-point phonons with their ground state (42 atoms, 32 k-points): 8.6 min on 16 vCPUs (Intel Xeon).", "r²SCAN DFPT permittivity and Born charges with their ground state (42 atoms, 32 k-points, further k-points of its own for the field's response): 36 s on 16 vCPUs (Intel Xeon).", "Together these used 2.5 vCPU-hours."]}}